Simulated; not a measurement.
{"formula": "HfCo2Si2", "space_group": "I4/mmm", "property": "surface energy and work function", "of": {"face": "(1 0 1)", "termination": "half a plane of Hf, with Co at 0.86 Å beneath it as cut"}, "method": {"name": "r²SCAN on a slab", "program": "dft", "known_error": "In our r²SCAN tests, work functions were 0.2 eV too low on average and up to 0.7 (37 faces of 16 crystals), and five elements' mean surface energies within 21% of measurement; compounds' are untested."}, "notes": ["The slab has no spin, so any moment that Co would take up at the face is left out.", "The surface stress is rough: in our test on one face of a metal, it went from 0.8 to 1.9 N/m with the mesh and the thickness.", "The cut leaves half of one plane on each side, and a face that ends in a whole plane can have very different values.", "The slab is bare and stoichiometric. A learned potential (PET-OMat) chose its cut and starting positions, from which r²SCAN relaxed it. A reconstruction may have been missed, and no other thickness was tried.", "The values leave out spin–orbit coupling."], "structure": {"cell": {"a": 3.7, "c": 9.545}, "sites": [["Hf", "2a", 0, 0, 0], ["Co", "4d", 0, 0.5, 0.25], ["Si", "4e", 0, 0, 0.3782]], "relaxed_in": "r²SCAN", "starting_structure": "a calculated one from the Materials Project", "slab": {"atoms": 50, "thickness_A": 17.3, "surface_cell": {"a": 3.7, "b": 10.24, "gamma": 90.0}}}, "values": {"surface_energy_J_per_m2": 2.78, "work_function_eV": 4.01, "tensile_surface_stress_averaged_over_directions_N_per_m": 0.4, "outer_atoms_move_out_from_slab_middle_A": {"Hf": -0.34}}, "ground_state": {"method": "r²SCAN", "program": "dft", "energy_above_hull_meV_per_atom": 0, "magnetic_order": "none"}, "notes_on_the_results": {"notes": ["The cut breaks 21.1 Hf–Co (3.02 Å), 21.1 Hf–Si (2.86 Å), 10.6 Co–Co (2.62 Å), 10.6 Co–Si (2.22 Å) and 5.3 Hf–Hf (3.70 Å) bonds per nm², for the two new faces together.", "Another cut of this face gives 2.67 J/m²."]}, "run_times": {"this_property": ["The learned potential PET-OMat, first guess at the structure, which DFT may not use (5 atoms): 9 s on 4 vCPUs (AMD EPYC).", "The learned potential PET-OMat, screening and relaxations of candidate slabs, 3 runs (at most 112 atoms): from 35 s (1 face) to 97 s (13 faces) on 16 vCPUs, summing to 2.9 min.", "r²SCAN relaxation in a fixed cell, 5 runs (cell with vacuum): from 14 s (15 atoms, 100 k-points, 4 steps) to 99 s (50 atoms, 40 k-points, 5 steps) on 16 vCPUs, summing to 4.3 min.", "r²SCAN single point, 4 runs: from 27 s (5 atoms, 3,150 k-points) to 71 s (5 atoms, 3,240 k-points) on 4 vCPUs (AMD EPYC), summing to 3.0 min.", "r²SCAN single point, 6 runs: from 23 s (10 atoms, 1,710 k-points) to 99 s (50 atoms, 90 k-points, cell with vacuum) on 16 vCPUs (AMD EPYC), summing to 5.2 min.", "Together these used 3.5 vCPU-hours.", "These runs were for 5 cuts of its faces together."]}}